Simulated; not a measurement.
{"formula": "ThHfCo2H6", "space_group": "R-3m", "property": "Bader charges", "method": {"name": "r²SCAN, with Bader's analysis of the density", "program": "our DFT code", "known_error": "In our tests on over 100 crystals, our DFT code's and VASP's mean charges of an element differed by 0.01 e in the median, and by about 0.3 e at most, in perchlorates, where our DFT code's match a calculation with all the electrons."}, "notes": ["A Bader charge is not an oxidation state: in a salt it's usually smaller, and in an alloy it also counts how the atoms share the space.", "Our own script averages the atoms' charges, and gives any maximum of the density on a bond between two like atoms of a non-metal or metalloid to those atoms.", "Electrons between the atoms, as in an electride, count as an atom's unless the density has a maximum there.", "The values leave out spin–orbit coupling.", "The remaining notes are on the crystal's structure and ground state.", "r²SCAN can give a metal moments that are too large, or that the real one lacks, and can choose the wrong order."], "structure": {"cell": {"a": 4.452, "c": 16.109}, "sites": [["Th", "3a", 0, 0, 0], ["Hf", "3b", 0, 0, 0.5], ["Co", "6c", 0, 0, 0.211], ["H", "18h", 0.1612, 0.8388, 0.3981]], "relaxed_in": "r²SCAN", "starting_structure": "a calculated one from the Alexandria database"}, "values": {"mean_charges_e": {"Th": 2.2, "Hf": 1.75, "Co": -0.34, "H": -0.55}, "mean_basin_volumes_Å3": {"Th": 19.7, "Hf": 12.4, "Co": 14.1, "H": 5.3}}, "ground_state": {"method": "r²SCAN", "program": "our DFT code", "energy_above_hull_meV_per_atom": 0, "magnetic_order": "ferromagnetic"}, "run_times": {"this_property": ["Our DFT code, r²SCAN single point with Bader charges (10 atoms, 1,323 k-points, spin-polarised): 15 s on 16 vCPUs (AMD EPYC)."]}}